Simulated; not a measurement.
{"formula": "SrFeOSe", "space_group": "Cmc2_1", "property": "altermagnetism and spin splitting", "method": {"name": "r²SCAN", "program": "dft", "known_error": "Its classing of a given order agreed with a second analysis for all 137 antiferromagnets in our tests, and r²SCAN overstated the largest splitting by 40% in the one metal that we set against photoemission (Yang et al., arXiv:2405.12575)."}, "notes": ["In the calculated order, spins are opposed in all of the Fe–Fe pairs at 3.32 Å and in none at 4.15 Å. The real crystal's pattern can be another.", "The remaining notes are on the crystal's structure and ground state.", "r²SCAN can choose the wrong magnetic order, or give one to a crystal that really has none.", "r²SCAN puts the magnetic metals Cr, Fe and Co too low in energy beside many of their compounds, so this crystal's energy above the hull may be too high."], "caution": "The crystal's structure or ground state is in some doubt; see the notes after the results.", "structure": {"cell": {"a": 4.148, "b": 13.103, "c": 6.147}, "sites": [["Sr", "4a", 0, 0.1618, 0], ["Fe", "4a", 0, 0.4524, 0.1195], ["O", "4a", 0, 0.4353, 0.4264], ["Se", "4a", 0, 0.1514, 0.5003]], "relaxed_in": "r²SCAN", "starting_structure": "a calculated one from the Open Quantum Materials Database"}, "values": {"is_altermagnet": true, "largest_spin_moment_within_a_sphere_μB": 3.04, "wave_type": "d", "mean_splitting_in_the_top_1_eV_of_filled_states_eV": 0.005, "mean_splitting_in_the_bottom_1_eV_of_empty_states_eV": 0.019, "largest_splitting_in_those_filled_states_eV": 0.059, "is_clearly_below_other_sorts_of_order": true, "best_other_order_less_best_altermagnet_meV_per_magnetic_atom": 1.4}, "ground_state": {"method": "r²SCAN", "program": "dft", "energy_above_hull_meV_per_atom": 77, "magnetic_order": "antiferromagnetic"}, "notes_on_the_results": {"notes": ["It is an altermagnet, of d-wave type. No translation or inversion takes one spin's atoms to the other's, but a twofold screw rotation does. So the two spins' bands are split, with a sign that changes across two surfaces through Γ. Of the orders that were searched, the best that isn't an altermagnet lies 1.4 meV per Fe higher. That compares the best order of each sort on the structure and k-points of the search's rougher runs, and so leaves out what each gains by relaxing. An order that alternates from cell to cell is no altermagnet. For each of the 5 distinct ways to double the cell, the one that is most like this order was also run, with no atom moved from this order's own relaxed structure. The lowest of those, which alternates across the (010) planes, lies 1.7 meV per Fe higher. The energy that is given for the best other order counts the lowest of the doubled cells too.", "The splittings leave out spin–orbit coupling, and are between each band and the same band of the other spin at its k-point. A mean splitting is over a mesh of 1,009 k-points that is skewed to keep off the planes where symmetry allows no splitting. The largest splitting found in the top 1 eV of the filled states is 0.059 eV, between −1.02 and −0.96 eV from the valence top, at a point near k = (0.01, 0.34, 0.26). Bands are paired in order of energy, which understates a splitting where they cross. Here k is in the reciprocal axes of the conventional cell.", "The remaining notes are on the crystal's structure and ground state.", "Without a U, the gap in r²SCAN of a compound with moments on an open d shell can be several times too narrow."]}, "run_times": {"this_property": ["r²SCAN single point with band energies (8 atoms, 216 k-points, bands at 504 k-points, spin-polarised): 31 s on 16 vCPUs (AMD EPYC).", "r²SCAN single point (8 atoms, 192 k-points, spin-polarised): 41 s on 4 vCPUs (AMD EPYC).", "r²SCAN single point, 5 runs (16 atoms, 96 k-points, spin-polarised): 15 to 28 s each on 16 vCPUs (AMD EPYC), summing to 92 s.", "Together these used 36 vCPU-minutes."]}}